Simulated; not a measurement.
{"formula": "Sr11Ca3", "space_group": "Immm", "property": "electric field gradients and quadrupole couplings", "method": {"name": "r²SCAN", "program": "dft", "known_error": "In our tests on 74 crystals, none a known magnet or with a U, 83 quadrupole couplings lay typically 10% from the measured ones, but small ones can be far off, and in four salts with nearly degenerate d orbitals Fe's Mössbauer splittings were mostly 1.6 to 3 times too large."}, "notes": ["The gradients are those of the magnetic state, whose order, uneven filling of the orbitals or slight distortion can give a site a gradient or an asymmetry that the structure's symmetry forbids. An NQR line leaves out the hyperfine field of that order, which would split it."], "caution": "Some of these results are doubtful; see the notes after them.", "structure": {"cell": {"a": 4.171, "b": 18.034, "c": 20.462}, "sites": [["Sr", "2a", 0, 0, 0], ["Sr", "4h", 0, 0.2674, 0.5], ["Sr", "8l", 0, 0.1068, 0.3537], ["Sr", "8l", 0, 0.1922, 0.1722], ["Ca", "2d", 0.5, 0, 0.5], ["Ca", "4j", 0.5, 0, 0.1932]], "relaxed_in": "r²SCAN", "starting_structure": "a calculated one from the Alexandria database"}, "values": {"sites": null}, "ground_state": {"method": "r²SCAN", "program": "dft", "energy_above_hull_meV_per_atom": 64, "magnetic_order": "antiferromagnetic"}, "notes_on_the_results": {"notes": ["The gradients are for atoms at rest. Vzz is the tensor's principal value of largest size, in 10²¹ V/m², and η its asymmetry. C_Q is the size of eQVzz/h, for ⁴³Ca, which has spin 7/2 and Q = −40.8 mb (Stone, IAEA, INDC(NDS)-0833, 2021). A site's number counts its element's sites in the structure's order. None is given as a value, since a gradient at Ca didn't settle.", "The gradient at Ca1 didn't settle, since its Vzz of about +1.39 changes by 0.51 on a coarser mesh of k-points.", "At Ca2, Vzz = +0.93 along b and η = 0.45, so ⁴³Ca has C_Q = 0.922 MHz and its highest NQR line at 0.194 MHz. A coarser mesh of k-points changes it by 20%.", "Vzz at other sites: Sr1 +2.18, Sr2 −1.51, Sr3 −0.98, Sr4 +0.53 (with η = 0.94, so of unsure sign). Vzz at Sr3 and Sr4 is unsure, since it changes much with the k-points.", "At another element's site that isn't called unsure, a coarser mesh of k-points may change the gradient by up to a quarter, or by 0.04 × 10²¹ V/m² where it is small.", "The remaining notes are on the crystal's structure and ground state.", "DFT often gives a metal weak moments that the real one lacks, so this one's may not be real."]}, "run_times": {"this_property": ["r²SCAN single point with electric field gradients, 2 runs (14 atoms, spin-polarised): 15 min (135 k-points) and 28 min (324 k-points) on 16 vCPUs (AMD EPYC)."]}}